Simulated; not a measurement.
{"formula": "Ca8Sb5Te", "space_group": "I-4", "property": "Bader charges", "method": {"name": "r²SCAN+rVV10, with Bader's analysis of the density", "program": "our DFT code", "known_error": "In our tests on over 100 crystals, our DFT code's and VASP's mean charges of an element differed by 0.01 e in the median, and by about 0.3 e at most, in perchlorates, where our DFT code's match a calculation with all the electrons."}, "notes": ["A Bader charge is not an oxidation state: in a salt it's usually smaller, and in an alloy it also counts how the atoms share the space.", "Our own script averages the atoms' charges, and gives any maximum of the density on a bond between two like atoms of a non-metal or metalloid to those atoms.", "Electrons between the atoms, as in an electride, count as an atom's unless the density has a maximum there.", "The values leave out spin–orbit coupling."], "structure": {"cell": {"a": 9.424, "c": 9.438}, "sites": [["Ca", "8g", 0.0729, 0.1736, 0.3004], ["Ca", "8g", 0.0758, 0.3226, 0.9436], ["Sb", "2a", 0, 0, 0], ["Sb", "8g", 0.1275, 0.2511, 0.622], ["Te", "2c", 0, 0.5, 0.25]], "relaxed_in": "r²SCAN+rVV10", "starting_structure": "a calculated one from the Alexandria database"}, "values": {"mean_charges_e": {"Ca": 1.39, "Sb": -1.92, "Te": -1.53}, "mean_basin_volumes_Å3": {"Ca": 15.3, "Sb": 49.8, "Te": 47.7}}, "ground_state": {"method": "r²SCAN+rVV10", "program": "our DFT code", "energy_above_hull_meV_per_atom": 12, "magnetic_order": "none"}, "notes_on_the_results": {"notes": ["The remaining notes are on the crystal's structure and ground state.", "The ground state's Fermi level lies about 0.5 eV below a gap of about 1.4 eV, with 1 hole between them for every 14 atoms."]}, "run_times": {"this_property": ["Our DFT code, r²SCAN+rVV10 single point with Bader charges (14 atoms, 6×6×6 k-mesh): 25 s on 16 vCPUs (AMD EPYC)."]}}